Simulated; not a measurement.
{"formula": "MnFeTe4", "space_group": "C2/m", "property": "band gap", "method": {"name": "HSE06, without phonons or spin–orbit coupling", "program": "dft", "known_error": "In our tests HSE06 left no gap in two magnets that are measured to have one of about 1 eV or more."}, "notes": ["The calculation keeps the crystal's symmetry, so it could miss a gap that needs orbitals or charges to order, or atoms to pair.", "The remaining notes are on the crystal's structure and ground state.", "r²SCAN+rVV10 can give a metal moments that are too large, or that the real one lacks, and can choose the wrong order."], "caution": "The crystal's structure or ground state is in some doubt; see the notes after the results.", "structure": {"cell": {"a": 13.564, "b": 3.895, "c": 6.679, "beta": 119.84}, "sites": [["Mn", "2a", 0, 0, 0], ["Fe", "2d", 0, 0.5, 0.5], ["Te", "4i", 0.1239, 0, 0.7841], ["Te", "4i", 0.3739, 0, 0.7004]], "relaxed_in": "r²SCAN+rVV10", "starting_structure": "a calculated one from the Alexandria database"}, "values": {"band_gap_eV": 0.0}, "ground_state": {"method": "r²SCAN+rVV10", "program": "dft", "energy_above_hull_meV_per_atom": 50, "band_gap_eV": 0.0, "band_gap_with_spin_orbit_eV": 0.0, "magnetic_order": "ferrimagnetic", "kind_of_order_is_decided_in_this_method": false}, "notes_on_the_results": {"notes": ["Neither spin has a gap at the Fermi level in HSE06.", "The remaining notes are on the crystal's structure and ground state.", "The magnetic order is undecided, since the lowest states are too close to rank with confidence.", "In its magnetic order, a distortion shifts atoms by up to 0.03 Å, which is averaged out in the structure that is given."]}, "run_times": {"this_property": ["HSE06 single point with band energies, 2 runs (12 atoms, 4×4×4 k-mesh, bands at 7 k-points, spin-polarised): 4.1 to 6.7 min each on 32 vCPUs (Intel Xeon).", "PBEsol+U single point, 2 runs (12 atoms, 8 k-points, spin-polarised): 19 to 22 s each on 4 vCPUs (Intel Xeon).", "PBEsol+U search for the lowest filling of the orbitals (12 atoms, 8 k-points, spin-polarised, light settings): 7.5 min on 4 vCPUs (Intel Xeon).", "Together these used 6.3 vCPU-hours."]}}